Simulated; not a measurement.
{"formula": "Mn3Ga2Br8", "space_group": "C2/m", "property": "effective masses", "method": {"name": "r²SCAN+U+rVV10 without spin–orbit coupling or phonons, as the bare bands' conductivity masses, averaged over each edge's carriers at 300 K", "program": "The DFT code and BoltzTraP2 26.3.1", "known_error": "We have no test on magnets, whose masses depend strongly on the functional and the U."}, "notes": ["A carrier's mass is the harmonic mean over directions.", "The distance to the next band is the least at one k-point, among the states within 0.1 eV of the edge.", "The masses are averaged over magnetic domains.", "The moments are held in their order, which a real crystal may have lost at 300 K. Another order, even of nearly the same energy, can halve or double a heavy mass.", "These masses can depend strongly on the U, and with the same U two codes differed by a quarter in one of our tests. Real carriers in such a crystal may hop as small polarons, which are left out.", "The remaining notes are on the crystal's structure and ground state.", "In our tests on five chlorides and bromides, the gap in r²SCAN with a U was up to 1.5 eV too narrow.", "r²SCAN+U+rVV10 can choose the wrong magnetic order, or give one to a crystal that really has none."], "structure": {"cell": {"a": 15.141, "b": 7.805, "c": 6.82, "beta": 107.8}, "sites": [["Mn", "2a", 0, 0, 0], ["Mn", "4h", 0, 0.2587, 0.5], ["Ga", "4i", 0.2709, 0, 0.8415], ["Br", "4i", 0.1038, 0, 0.4017], ["Br", "4i", 0.3876, 0, 0.5593], ["Br", "8j", 0.1036, 0.2404, 0.8983]], "relaxed_in": "r²SCAN+U+rVV10 (U = 1.7 eV on Mn)", "starting_structure": "a guess, made by putting other elements into a known structure and scaling its cell"}, "values": {"electron_mass_mₑ": 1.5, "electron_masses_by_direction_mₑ": {"at 18° from [101]": 0.87, "along b": 1.6, "at 25° from [10−1]": 3.6}, "electron_density_of_states_mass_mₑ": 1.3, "effective_density_of_conduction_states_at_300_K_per_cm3": 3.8e+19, "distance_to_the_next_conduction_band_of_its_spin_eV": 0.05, "hole_mass_mₑ": 1.7, "hole_masses_by_direction_mₑ": {"at 19° from a": 1.2, "along b": 2.1, "at 19° from the normal to the ab plane": 2.6}, "hole_density_of_states_mass_mₑ": 2.6, "effective_density_of_valence_states_at_300_K_per_cm3": 1e+20, "distance_to_the_next_valence_band_of_its_spin_eV": 0.03}, "ground_state": {"method": "r²SCAN+U+rVV10", "program": "dft", "energy_above_hull_meV_per_atom": 79, "magnetic_order": "antiferromagnetic"}, "notes_on_the_results": {"notes": ["The magnetic cell is twice as large as the crystal's primitive cell. That folds the bands, so the next band can be the same one, brought from another wavevector."]}, "run_times": {"this_property": ["r²SCAN+U+rVV10 single point with band energies, 8 runs (26 atoms, 64 k-points, spin-polarised): from 36 s (bands at 1 k-point) to 4.4 min (bands at 270 k-points) on 16 vCPUs (Intel Xeon), summing to 22 min.", "BoltzTraP2, band interpolation and Boltzmann transport (26 atoms, 24 bands, 543 irreducible k-points): 8 s on 4 vCPUs (AMD EPYC).", "Together these used 5.8 vCPU-hours."]}}